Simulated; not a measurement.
{"formula": "Cu2O(SO4)", "space_group": "C2/m", "property": "dielectric response", "method": {"name": "r²SCAN finite displacements for the vibrations and the Born charges, by forces and Berry phases, and HSE06 perturbation theory for the electronic permittivity, at 0 K, in its magnetic order and averaged over that order's domains", "program": "dft", "known_error": "In our tests of this method on magnetic insulators in which HSE06 gave a value, most of them with a U, the electronic permittivity was typically 5% from the measured one (12 crystals, whose mean errors reached 10%), and the static one typically 7% (15, many measured at room temperature, whose mean errors reached 21%)."}, "notes": ["Perturbation theory here doesn't take r²SCAN with spin, so the electronic permittivity is HSE06's, on the same structure.", "The indices and the reflectance, at normal incidence, hold well below the gap and above the vibrations, and the polarisability is by Clausius and Mossotti's relation. A single permittivity is a mean over directions, and the single index and the reflectance follow from the mean electronic permittivity. The principal indices are listed lowest first, and the birefringence is their spread.", "Tensors have x along a and y in the plane of a and b, and a Born tensor is that of the atom at its site's listed position, with a row for each direction of the field. An element's sites are numbered in the structure's order.", "The listed frequencies are harmonic, at Γ and transverse, with each degenerate set given once. Stability away from Γ wasn't calculated.", "The remaining notes are on the crystal's structure and ground state.", "r²SCAN can choose the wrong magnetic order, or give one to a crystal that really has none."], "caution": "Some of these results are doubtful; see the notes after them.", "values": {"static_permittivity": 8.97, "electronic_permittivity": 3.21, "ionic_permittivity": 5.76, "refractive_index": 1.79, "principal_refractive_indices": [1.719, 1.805, 1.849], "birefringence": 0.13, "reflectance_below_the_gap": 0.08, "electronic_polarisability_Å3_per_formula_unit": 9.65, "static_permittivity_tensor": [[7.93, 0, -0.69], [0, 11.8, 0], [-0.69, 0, 7.16]], "electronic_permittivity_tensor": [[3.19, 0, 0.23], [0, 3.26, 0], [0.23, 0, 3.18]], "born_charges_e": [{"site": "Cu1", "mean": 2.04, "tensor": [[2.27, 0.45, 0.59], [0.4, 2.34, -0.14], [0.34, -0.08, 1.52]]}, {"site": "Cu2", "mean": 2.18, "tensor": [[2.01, 0, 0.27], [0, 2.2, 0], [0.15, 0, 2.33]]}, {"site": "S", "mean": 4.2, "tensor": [[3.41, 0, -0.03], [0, 4.4, 0], [0.35, 0, 4.79]]}, {"site": "O1", "mean": -1.51, "tensor": [[-1.7, 0, -0.04], [0, -1.87, 0], [0.19, 0, -0.96]]}, {"site": "O2", "mean": -1.81, "tensor": [[-0.96, 0, -0.61], [0, -0.88, 0], [-0.44, 0, -3.58]]}, {"site": "O3", "mean": -1.5, "tensor": [[-1.99, 0, 0.64], [0, -1.14, 0], [0.53, 0, -1.37]]}, {"site": "O4", "mean": -1.8, "tensor": [[-1.52, 0.39, -0.41], [0.6, -2.52, 0.53], [-0.56, 0.74, -1.36]]}], "infrared_active_frequencies_cm-1": [84, 95, 102, 115, 118, 148, 178, 209, 230, 287, 298, 335, 427, 472, 512, 548, 597, 607, 611, 613, 968, 984, 1117, 1180], "permittivity_that_each_adds": [0.91, 0.62, 0.11, 0.75, 1.05, 0.15, 0.01, 0.56, 0.04, 0.05, 0.12, 0.21, 0.03, 0.06, 0.1, 0.12, 0.06, 0.01, 0.01, 0.19, 0.05, 0.22, 0.17, 0.14], "other_optical_frequencies_cm-1": [83, 92, 105, 109, 154, 159, 225, 250, 307, 411, 447, 453, 531, 569, 607, 612, 625, 970, 985, 1094, 1184], "highest_polar_longitudinal_frequency_cm-1": 1279}, "measured": ["Measured: refractive index 1.82 (dolerophanite, at 589 nm, middle principal value).", "Measured: refractive index 1.82 (at 589 nm, middle principal value)."], "structure": {"cell": {"a": 9.352, "b": 6.302, "c": 7.67, "beta": 122.55}, "sites": [["Cu", "4e", 0.25, 0.25, 0], ["Cu", "4i", 0.0723, 0, 0.2183], ["S", "4i", 0.4014, 0, 0.6842], ["O", "4i", 0.1505, 0, 0.0214], ["O", "4i", 0.2975, 0, 0.4571], ["O", "4i", 0.3012, 0, 0.7782], ["O", "8j", 0.0137, 0.3076, 0.7494]], "relaxed_in": "r²SCAN", "starting_structure": "a measured one from the Crystallography Open Database"}, "ground_state": {"method": "r²SCAN", "program": "dft", "energy_above_hull_meV_per_atom": 17, "magnetic_order": "antiferromagnetic"}, "notes_on_the_results": {"notes": ["Of the 5.76 that the ions add to the mean permittivity, 1.05 comes from the vibration at 118 cm⁻¹ (kinetic energy 54% O, 33% Cu and 13% S), 0.91 from that at 84 cm⁻¹ (63% O and 33% Cu) and 0.75 from that at 115 cm⁻¹ (61% Cu and 38% O). The polar vibrations' mean frequency, weighted by what each adds and taken over inverse squares, is 125 cm⁻¹.", "The lowest optical vibration's kinetic energy is 86% O and 14% S, and the highest one's 57% O and 43% S.", "Where the gap without exact exchange is narrow or closed, as it is here, HSE06's electronic permittivity can be far off.", "The structure's symmetry forbids piezoelectricity.", "For comparison, the crystal was relaxed again and calculated wholly in PBEsol, with a U of 7 eV on Cu. Its volume there is 0.4% larger. That gives a mean electronic permittivity of 4.06 and a static one of 9.43, with the lowest vibration at 89 cm⁻¹. That relaxation, and any run in PBEsol with phonons or Berry phases, count in this record's times, but not in its values.", "The remaining notes are on the crystal's structure and ground state.", "In its magnetic order, a distortion shifts atoms by up to 0.02 Å, which is averaged out in the structure that is given.", "Without a U, the gap in r²SCAN of a compound with moments on an open d shell can be several times too narrow."]}, "run_times": {"this_property": ["r²SCAN finite-difference Γ-point phonons with their ground state (32 atoms, 60 k-points, spin-polarised): 2.0 h on 16 vCPUs (AMD EPYC).", "r²SCAN single point with Berry-phase polarisation, 49 runs (32 atoms, 150 k-points, spin-polarised): 4.9 to 15 min each on 16 vCPUs, summing to 6.6 h.", "HSE06 single point (32 atoms, 24 k-points, spin-polarised): 1.9 min on 16 vCPUs (AMD EPYC).", "HSE06 DFPT permittivity and Born charges with their ground state (32 atoms, 24 k-points, spin-polarised): 68 min on 32 vCPUs (AMD EPYC).", "PBEsol+U single point, 2 runs (32 atoms, 24 k-points, spin-polarised): 26 to 34 s each on 4 vCPUs (AMD EPYC).", "PBEsol+U single point (32 atoms, 100 k-points, spin-polarised): 35 s on 16 vCPUs (AMD EPYC).", "PBEsol+U search for the lowest filling of the orbitals (32 atoms, 8 k-points, spin-polarised, light settings): 29 s on 4 vCPUs (AMD EPYC).", "PBEsol+U relaxation (32 atoms, 24 k-points, spin-polarised, 6 steps): 21 s on 16 vCPUs (AMD EPYC).", "PBEsol+U single point with band energies, 3 runs (32 atoms, 100 k-points, spin-polarised): from 35 s (bands at 10 k-points) to 87 s (bands at 84 k-points) on 16 vCPUs (AMD EPYC), summing to 2.9 min.", "PBEsol+U DFPT Γ-point phonons, permittivity and Born charges with their ground state (32 atoms, 48 k-points, 64-point k-mesh for the field's response in a reduced basis, spin-polarised): 2.4 h on 16 vCPUs (AMD EPYC).", "Together these used 214 vCPU-hours."]}}